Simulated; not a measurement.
{"reaction": "[Ga(H₂O)₆]³⁺ + SO₃²⁻ ⇌ [Ga(SO₃)(H₂O)₅]⁺ + H₂O", "what": "Binding of SO₃²⁻, to give Ga(III) with 1 × sulfite, at a net charge of +1", "ligand": {"name": "sulfite", "as_a_neutral_molecule": "H₂SO₃", "SMILES_without_its_movable_protons,_and_with_its_donors_numbered": "[O-:1][S:4]([O-:2])=[O:3]"}, "about": "An equilibrium in water at 25 °C and infinite dilution, of the sort that decides what wet etches, cleans and polishes dissolve and keep in solution. A complex here has one central atom, and is given in its lowest form found, with whatever number of bound waters that has. Ions and ligands are crossed to fill series, so many of these species would really precipitate, polymerise or react further, or form too slowly to be seen, and none of that is considered.", "series": ["Binding of SO₃²⁻, to give M(III) with 1 × sulfite, at a net charge of +1", "Binding of L, with a charge of −2, to give Ga(III) with 1 × L, at a net charge of +1", "Binding of SO₃²⁻, to give Ga(III) with n × sulfite, at a net charge of +3 − 2n"], "method": {"solvent": "There are two models of the water, both inside a continuum. The fuller one gives each solute 12 explicit outer waters, beyond any that are bound to its centre. The other has no outer waters. The continuum has no hydrogen bonds, and hydrates small or highly charged ions too weakly, so without outer waters a reaction that neutralises charge is often too favourable by many powers of ten.", "structures": "The learned potential OrbMol-v2, with a cheap continuum and corrections from DFT, searched the number of bound waters, the donors, the protons' places, the shape and the conformation. The lowest forms were then relaxed in B3LYP-D4 by PySCF, in C-PCM water with SMD's radii, with def2-SVP on H to F, def2-TZVP on heavier atoms (less the main groups' f functions), and diffuse functions on N, chalcogens and halogens. They were ranked by their free energy in ωB97M-V, the main method, less 8 kJ/mol for each bound water, which is our estimate of its gain from outer waters. The lowest was given outer waters, as were any close second and any likely form with one or two more bound waters, which may last only among outer ones. The lowest of those was then taken, by that method and the potential's vibrations, or by DFT's own where those were in doubt. It's used in every method. The model with no outer waters uses the form from which that cluster was begun, which needn't be its own lowest. Except under its clusters, a species is described below as it is with no outer waters.", "outer_waters": "The learned potential searched about 250 arrangements of the outer waters on that form, and B3LYP-D4 relaxed the whole of the likeliest cluster in which the solute keeps its protons and ligands. Its vibrations are from one-sided differences of DFT's forces, less the potential's estimate of their anharmonic error. A solute X has the chemical potential of X(H₂O)₁₂, less that of (H₂O)₁₂ at a twelfth of the liquid's concentration. One minimum so stands for the liquid's many arrangements. Bound waters may come off as it relaxes, which leaves more than 12 outer ones, and those further ones are subtracted at water's own chemical potential. The solute's conformation isn't searched again among the waters, so it may keep an inner hydrogen bond that they would really open. A free ligand, or an ion with only water's ligands, usually has the mean of two or three independent searches. Any CCSD(T) value with outer waters is ωB97M-V's, plus what CCSD(T) changes in the reaction without them, in which each proton is for this counted as H₃O⁺ less H₂O. There is none if a species has another form among the waters.", "free_energies": "All methods share the terms for nuclear motion: a rigid rotor with B3LYP-D4's unscaled harmonic vibrations, from differences of its forces, with Grimme's free-rotor entropy for modes under about 100 cm⁻¹. Small imaginary wavenumbers, which waters' nearly free turns often give, count as real. The terms include the spin's multiplicity and the symmetry number, which for a complex and its clusters is that of its donors on the nearest ideal polyhedron, halved if it's chiral and its ligand isn't. A linear complex has the whole molecule's, if that is larger. Other forms, conformers and orbital degeneracy aren't counted. Solutes are at 1 mol/L, and water is the pure liquid.", "energies": "Final energies are single points by PySCF, in the def2-TZVPD basis with density fitting, in SMD's continuum of water at 25 °C, with SMD18's radii for Br and I and at least 2 Å for each metal. Elements past Kr have def2's scalar-relativistic core potentials, and there is no other relativity, no spin–orbit coupling and no counterpoise correction. The second continuum is C-PCM, with 1.2 times the van der Waals radii (1.32 Å for H, and at least 2.4 Å for metals) and no surface tensions. The values in a vacuum are on the same structures. There most ions with two or more negative charges don't bind their last electrons, which only the basis holds in. CCSD(T) is a composite estimate of its basis limit in a vacuum, with ωB97M-V's solvation energy added: Hartree–Fock in quadruple zeta, MP2's correlation extrapolated from triple and quadruple zeta (both by PySCF), and Psi4's DLPNO-CCSD(T) less its local MP2 in triple zeta, with its normal cut-offs, but for a tight one on pairs and looser ones on triples. The bases are jun-cc-pV(n+d)Z for H, B to F and Al to Cl, cc-pwCVnZ for the d block, and aug-cc-pwCVnZ less its highest diffuse shell for the heavier p block, with core potentials from Cu on. The d block's outer cores and the heavier p block's d shells are correlated, and other cores are frozen. On 14 small reactions of ours, the local approximation was 0.014 eV (0.6% of their mean size) from canonical CCSD(T) on average, and at most 0.04 eV (3%), and bound every complex a little too weakly.", "water": "With outer waters, a water molecule's chemical potential is the step from (H₂O)₁₂ to (H₂O)₁₃, by the means of about 16 searches of each. Without them, it's that of one molecule in the continuum, at 55.34 mol/L.", "properties": "Charges, spins and Wiberg's bond orders are of ωB97M-V's orbitals in SMD, in intrinsic atomic orbitals that are built on the free atoms' Hartree–Fock orbitals. The frontier levels are that calculation's too, where the lowest empty one is often a diffuse state, and the dipole is about the centre of mass.", "tests": "Of 464 species that were searched again with twice the starts, 13 came out over 14 kJ/mol lower with outer waters, which is 2.5 powers of ten in a constant, and 13 as much higher. The largest fall was 25 kJ/mol. Of 925 searches of outer waters on ions that had several, 1 ended over 25 kJ/mol above their middle one, or the lower of two. Such a stray is left out, but wouldn't be noticed in a complex with a ligand, which nearly always has only one. In 189 reactions with no outer waters, ωB97M-V/def2-QZVPPD was 2.9 kJ/mol from the main method on average (4.2% of their free energies' mean size). In 189 reactions with no outer waters, ωB97M-V by Psi4 was 0.9 kJ/mol from the main method on average (1.3% of their free energies' mean size).", "runs": "The runs below include those on rival forms, whose warnings needn't apply to the forms that are used."}, "results": [{"model": "with 12 outer waters", "equation": "[Ga(H₂O)₆]³⁺ + SO₃²⁻ ⇌ [Ga(SO₃)(H₂O)₅]⁺ + H₂O", "known_error": "Against 553 binding constants that were measured, or follow from measured constants, ωB97M-V's values with 12 outer waters were 2.5 powers of ten off on average (50% of their mean size), with a mean error of +1.8. The other methods' average misses were: PBE0-D3(BJ) 3.3, r²SCAN-D4 2.9, CCSD(T) 2.5 (on 131). Between like-charged cases that differ only in the ion or the ligand, the 2741 changes were off by 67% of their measured mean size, and 92% of the 1754 of a power of ten or more had the right sign. Within one oxidation state, the 2708 changes were off by 67% of their measured mean size, and 92% of the 1736 of a power of ten or more had the right sign. The check of ωB97M-V, whose marks were 2 powers of ten, 50% and 85%, was missed. For the 172 with a ligand that we class, like this one, as binding by two donors, the mean error was +2.3, with a standard deviation of 1.8. For the 22 with this case's charges, the mean error was +1.6, with a standard deviation of 1.7. For the 7 with this ion, the mean error was +3.3, with a standard deviation of 3.2. Too few have this ligand to give an error for those.", "scatter": "Independent searches of one solute's outer waters scatter by about 6 kJ/mol, which here is a standard deviation of about 1.3 in the value.", "log₁₀ K of binding": {"ωB97M-V": 9.3, "PBE0-D3(BJ)": 10.6, "r²SCAN-D4": 9.0, "CCSD(T)": 10.4}, "agreement": "The 4 methods agree in sign, and span 1.6, or 17% of ωB97M-V's value. They share the structures and the model of the water, whose errors aren't in that spread."}, {"model": "with no outer waters", "equation": "[Ga(H₂O)₆]³⁺ + SO₃²⁻ ⇌ [Ga(SO₃)(H₂O)₅]⁺ + H₂O", "known_error": "Against 553 binding constants that were measured, or follow from measured constants, ωB97M-V's values with no outer waters were 9.3 powers of ten off on average (185% of their mean size), with a mean error of +9.3. The other methods' average misses were: PBE0-D3(BJ) 10.0, r²SCAN-D4 10.1, LC-ωPBE-D3(BJ) 10.4, CCSD(T) 9.1 (on 188). Between like-charged cases that differ only in the ion or the ligand, the 2741 changes were off by 121% of their measured mean size, and 93% of the 1754 of a power of ten or more had the right sign. Within one oxidation state, the 2708 changes were off by 120% of their measured mean size, and 93% of the 1736 of a power of ten or more had the right sign. The check of ωB97M-V, whose marks were 2 powers of ten, 50% and 85%, was missed. For the 172 with a ligand that we class, like this one, as binding by two donors, the mean error was +9.8, with a standard deviation of 4.6. For the 22 with this case's charges, the mean error was +14.4, with a standard deviation of 6.3. For the 7 with this ion, the mean error was +16.2, with a standard deviation of 8.6. Too few have this ligand to give an error for those.", "log₁₀ K of binding": {"ωB97M-V": 26.9, "PBE0-D3(BJ)": 28.2, "r²SCAN-D4": 28.8, "LC-ωPBE-D3(BJ)": 27.1, "CCSD(T)": 28.0}, "agreement": "The 5 methods agree in sign, and span 1.9, or 7% of ωB97M-V's value. They share the structures and the model of the water, whose errors aren't in that spread.", "in_another_continuum": {"ωB97M-V in C-PCM": 40.1}}], "free_energy's_parts_kJ_per_mol": {"ωB97M-V energy in a vacuum": -2605.2, "ωB97M-V SMD solvation": 2438.4, "B3LYP-D4 nuclear motion, with spin and symmetry": 13.2, "total with no outer waters": -153.5, "ωB97M-V change to the model with outer waters": 100.2, "total with 12 outer waters": -53.3}, "species": [{"species": "[Ga(H₂O)₆]³⁺", "spin": "singlet", "coordination_number": 6, "shape": "octahedral", "bonds_to_the_centre": [{"donor": "H₂O", "B3LYP-D4_lengths_Å": [1.991, 1.992, 1.993, 1.997, 1.997, 1.997], "ωB97M-V_bond_orders": [0.4, 0.4, 0.4, 0.41, 0.41, 0.41]}], "ωB97M-V_charges_e": {"Ga": 1.45, "H₂O, on average": 0.26}, "most_positive_proton": {"on": "O", "ωB97M-V_charge_e": 0.459, "B3LYP-D4_bond_length_Å": 0.974}, "ωB97M-V_levels_eV": {"highest filled": -13.334, "lowest empty": 0.024}, "ωB97M-V_dipole_D": 5.44, "ωB97M-V_SMD_solvation_energy_kJ_per_mol": -2002.0, "CCSD_T1_diagnostic": 0.0099, "B3LYP-D4_zero_point_energy_kJ_per_mol": 399.4, "symmetry_number": 24, "searched": {"relaxations by the learned potential": 264, "constitutions ranked by DFT": 7, "forms that DFT began to relax": 4}, "its_clusters_with_outer_waters": [{"hydrogen_bonds_given_to_the_outer_waters": 12, "hydrogen_bonds_taken_from_them": 1, "ωB97M-V_charge_on_them_e": 1.03, "B3LYP-D4_bonds_to_the_centre_Å": {"H₂O": [1.981, 1.985, 1.989, 1.994, 2.031, 2.034]}, "ωB97M-V_chemical_potential_less_that_with_no_outer_waters_kJ_per_mol": -91.6}, {"hydrogen_bonds_given_to_the_outer_waters": 12, "hydrogen_bonds_taken_from_them": 2, "ωB97M-V_charge_on_them_e": 1.04, "B3LYP-D4_bonds_to_the_centre_Å": {"H₂O": [1.981, 1.982, 1.991, 1.997, 2.013, 2.026]}, "ωB97M-V_chemical_potential_less_that_with_no_outer_waters_kJ_per_mol": -92.7}, {"hydrogen_bonds_given_to_the_outer_waters": 12, "hydrogen_bonds_taken_from_them": 1, "ωB97M-V_charge_on_them_e": 1.04, "B3LYP-D4_bonds_to_the_centre_Å": {"H₂O": [1.988, 1.988, 1.991, 1.993, 2.008, 2.031]}, "ωB97M-V_chemical_potential_less_that_with_no_outer_waters_kJ_per_mol": -103.5}]}, {"species": "SO₃²⁻", "spin": "singlet", "ωB97M-V_most_negative_donor's_charge_e": -1.2, "ωB97M-V_levels_eV": {"highest filled": -7.497, "lowest empty": 1.403}, "ωB97M-V_dipole_D": 2.82, "ωB97M-V_SMD_solvation_energy_kJ_per_mol": -1006.7, "CCSD_T1_diagnostic": 0.023, "B3LYP-D4_zero_point_energy_kJ_per_mol": 24.2, "symmetry_number": 3, "searched": {"relaxations by the learned potential": 176, "constitutions ranked by DFT": 1, "forms that DFT began to relax": 4}, "its_clusters_with_outer_waters": [{"hydrogen_bonds_given_to_the_outer_waters": 0, "hydrogen_bonds_taken_from_them": 9, "ωB97M-V_charge_on_them_e": -0.74, "ωB97M-V_chemical_potential_less_that_with_no_outer_waters_kJ_per_mol": -51.6}, {"hydrogen_bonds_given_to_the_outer_waters": 0, "hydrogen_bonds_taken_from_them": 8, "ωB97M-V_charge_on_them_e": -0.67, "ωB97M-V_chemical_potential_less_that_with_no_outer_waters_kJ_per_mol": -49.1}, {"hydrogen_bonds_given_to_the_outer_waters": 0, "hydrogen_bonds_taken_from_them": 9, "ωB97M-V_charge_on_them_e": -0.72, "ωB97M-V_chemical_potential_less_that_with_no_outer_waters_kJ_per_mol": -54.0}]}, {"species": "[Ga(SO₃)(H₂O)₅]⁺", "spin": "singlet", "coordination_number": 6, "shape": "octahedral", "opposite_each_other": ["H₂O and H₂O", "H₂O and H₂O", "H₂O and O of SO₃"], "bonds_to_the_centre": [{"donor": "O of SO₃", "B3LYP-D4_lengths_Å": [1.915], "ωB97M-V_bond_orders": [0.57]}, {"donor": "H₂O", "B3LYP-D4_lengths_Å": [2.001, 2.018, 2.033, 2.033, 2.034], "ωB97M-V_bond_orders": [0.4, 0.39, 0.37, 0.38, 0.38]}], "ωB97M-V_charges_e": {"Ga": 1.32, "SO₃": -1.28, "H₂O, on average": 0.19}, "most_positive_proton": {"on": "O", "ωB97M-V_charge_e": 0.452, "B3LYP-D4_bond_length_Å": 0.974}, "ωB97M-V_levels_eV": {"highest filled": -9.291, "lowest empty": 0.331}, "ωB97M-V_dipole_D": 25.9, "ωB97M-V_SMD_solvation_energy_kJ_per_mol": -539.4, "CCSD_T1_diagnostic": 0.0145, "B3LYP-D4_zero_point_energy_kJ_per_mol": 362.0, "symmetry_number": 4, "searched": {"relaxations by the learned potential": 220, "constitutions ranked by DFT": 32, "forms that DFT began to relax": 9}, "other_forms": [{"form": "[Ga(SO₃)(H₂O)₄]⁺", "spin": "singlet", "shape": "octahedral", "donors": {"O of SO₃": 2, "H₂O": 4}, "free_energy_above_it_with_no_outer_waters_kJ_per_mol": {"ωB97M-V": 3.2, "PBE0-D3(BJ)": 9.4, "r²SCAN-D4": 12.7, "LC-ωPBE-D3(BJ)": 4.2}}], "B3LYP-D4_harmonic_wavenumbers_cm⁻¹": "2 67 110 119 121 136 145 174 191 193 201 205 215 267 293 319 329 394 402 417 426 431 447 467 474 480 493 506 605 712 718 732 750 764 773 905 950 1066 1090 1574 1578 1580 1598 1598 2705 2737 3716 3718 3723 3763 3766 3790 3790 3796", "B3LYP-D4_atoms_Å": "Ga 0.000 0.000 0.000; O 2.708 -2.024 -0.024; S 2.961 -0.691 -0.723; O 1.892 0.294 -0.042; O 2.452 -0.835 -2.155; O 0.234 -1.893 0.606; O -0.323 1.964 -0.422; O -0.127 0.533 1.958; O -2.014 -0.279 0.040; O -0.084 -0.564 -1.935; H 0.389 2.385 -0.936; H -0.495 -0.138 2.560; H -2.481 -0.250 -0.813; H 1.203 -2.142 0.391; H -0.463 0.100 -2.537; H -0.349 -2.544 0.181; H 0.893 -0.703 -2.209; H -0.578 1.371 2.162; H -2.520 0.281 0.655; H -1.158 2.178 -0.875", "its_clusters_with_outer_waters": [{"hydrogen_bonds_given_to_the_outer_waters": 8, "hydrogen_bonds_taken_from_them": 4, "ωB97M-V_charge_on_them_e": 0.43, "B3LYP-D4_bonds_to_the_centre_Å": {"O of SO₃": [1.97], "H₂O": [2.006, 2.008, 2.008, 2.011, 2.018]}, "ωB97M-V_chemical_potential_less_that_with_no_outer_waters_kJ_per_mol": -56.3}], "the_first_cluster's_B3LYP-D4_atoms_Å": "Ga 0.000 0.000 0.000; O 2.473 -2.169 1.223; S 3.027 -0.953 0.463; O 1.866 0.120 0.622; O 2.995 -1.336 -1.009; O -0.108 -1.917 0.599; O 0.109 1.900 -0.639; O -0.672 0.719 1.748; O -1.898 -0.187 -0.657; O 0.568 -0.680 -1.802; H 0.537 2.537 0.011; H -0.586 0.177 2.586; H -2.032 0.105 -1.603; H 0.778 -2.208 0.944; H 0.550 0.010 -2.527; H -0.807 -2.142 1.285; H 1.512 -0.987 -1.704; H -1.577 1.106 1.700; H -2.525 0.357 -0.118; H -0.753 2.320 -0.905; O -2.269 2.952 -1.377; H -2.420 2.334 -2.129; H -2.291 3.848 -1.747; O 1.242 3.603 1.044; H 0.577 4.184 1.445; H 1.575 3.037 1.785; O 2.039 -1.821 3.906; H 2.248 -1.937 2.946; H 2.721 -1.220 4.242; O -1.882 -2.493 2.473; H -1.503 -1.885 3.150; H -2.760 -2.136 2.270; O 2.494 0.007 -5.139; H 2.889 0.513 -5.865; H 3.175 0.008 -4.417; O -2.206 0.828 -3.113; H -1.320 0.867 -3.544; H -2.819 0.457 -3.766; O -0.402 -0.722 3.937; H 0.520 -1.104 3.986; H -0.572 -0.294 4.789; O 4.265 -0.011 -3.049; H 3.843 -0.444 -2.268; H 4.450 0.896 -2.762; O -3.082 1.678 0.913; H -2.970 2.337 0.190; H -3.988 1.765 1.243; O 2.206 1.744 2.812; H 1.561 1.501 3.493; H 2.067 1.084 2.092; O 3.661 -4.647 0.916; H 3.911 -4.920 1.811; H 3.250 -3.760 1.034; O 0.443 1.076 -3.792; H 0.726 1.956 -3.498; H 1.169 0.741 -4.388"}], "run_times": ["a search by a learned potential (OrbMol-v2, with a cheap continuum), with single points by B3LYP-D4 in C-PCM water in PySCF, 3 runs (3 to 22 atoms): 18 to 231 s each on 8 vCPUs (AMD EPYC).", "relaxation of the likeliest forms by B3LYP-D4 in C-PCM water, in PySCF, 2 runs (19 to 20 atoms): 287 to 827 s each on 8 vCPUs (AMD EPYC).", "a search by a learned potential (OrbMol-v2, with a cheap continuum), with single points and forces by B3LYP-D4 in C-PCM water in PySCF (22 atoms): 124 s on 8 vCPUs (Intel Xeon).", "relaxation of the likeliest forms by B3LYP-D4 in C-PCM water, in PySCF, 2 runs (3 to 4 atoms): 17 to 356 s each on 4 vCPUs (AMD EPYC).", "vibrations by B3LYP-D4 in C-PCM water, in PySCF, 2 runs (3 to 4 atoms): 5 to 20 s each on 4 vCPUs (AMD EPYC).", "def2-TZVPD single points in PySCF, in four functionals in SMD water, and in ωB97M-V also in C-PCM and a vacuum, 9 runs (3 to 20 atoms): 11 to 698 s each on 4 vCPUs (AMD EPYC, Intel Xeon).", "vibrations by B3LYP-D4 in C-PCM water, in PySCF, 3 runs (17 to 20 atoms): 284 to 458 s each on 16 vCPUs (AMD EPYC, Intel Xeon).", "a search of outer waters by a learned potential (OrbMol-v2, with a cheap continuum), 7 runs (40 to 56 atoms): 334 to 1,197 s each on 32 vCPUs (AMD EPYC, Intel Xeon).", "relaxation with outer waters by B3LYP-D4 in C-PCM water, in PySCF, 7 runs (40 to 56 atoms): 340 to 1,029 s each on 16 vCPUs (AMD EPYC, Intel Xeon).", "vibrations with outer waters by B3LYP-D4 in C-PCM water, in PySCF, 12 runs (40 to 56 atoms): 1,008 to 2,884 s each on 32 vCPUs (AMD EPYC, Intel Xeon).", "def2-TZVPD single points in PySCF, in three functionals in SMD water, 3 runs (55 atoms): 912 to 1,044 s each on 16 vCPUs (AMD EPYC).", "def2-TZVPD single points in PySCF, in three functionals in SMD water, 3 runs (40 atoms): 898 to 1,031 s each on 8 vCPUs (AMD EPYC).", "a search by a learned potential (OrbMol-v2, with a cheap continuum), with single points and forces by B3LYP-D4 in C-PCM water in PySCF (20 atoms): 498 s on 16 vCPUs (AMD EPYC).", "def2-TZVPD single points in PySCF, in three functionals in SMD water (56 atoms): 664 s on 32 vCPUs (AMD EPYC)."]}